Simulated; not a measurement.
{"film": "amorphous InGaZnO₄ of low density (5.24 g/cm³)", "defect": "one added H", "method": "Plane-wave PAW DFT in VASP 6.6.1, with the potentials In_d, Ga_d_GW, Zn, O and H, at 450 eV, in a periodic amorphous cell of about 72 metal atoms, made self-consistent at the one k-point (¼, ¼, ¼). Each run begins with a rough one in PBEsol, which in a charged cell gives a BRMIX warning, as it starts from neutral atoms. Every run is a single point at a structure that r²SCAN relaxed in our DFT code, in a cell that a learned potential had quenched. A defect's structure is a minimum from a search about one site. It needn't be the lowest there, nor its charge the stable one. The cell has one defect for about 100 O, and a uniform background cancels any charge. Its O are matched to the perfect film's by the least movement, which also names any vacant site, and a distance from the defect is from the nearest of that site and its H. r²SCAN and LAK are meta-GGAs, and HSE06 is a screened hybrid. A shift is a core electron's binding energy, as XPS sees it, less its element's mean in the perfect cell. An initial-state shift has no hole, and is that of the depth of r²SCAN's 1s level, for the metals too. A shift with the hole comes from the cost in total energy of taking an electron from one atom's O 1s, In 3d, Ga 2p or Zn 2p shell and out of the cell, while the valence electrons relax, without spin, and the atoms and the other core electrons are held. That cost less the 1s level's depth is set against its mean over eight O, or two atoms of that metal, drawn at random from the perfect cell, and the difference is added to the initial-state shift. A defect's cell is aligned with the perfect one on the levels of the half of the atoms that lie furthest from the defect. The atoms described are any hydroxyl's O, the nearest metal to any H on metal and, where electrons are trapped, the nearby metal or pair of metals whose spheres gain most s electrons in r²SCAN. Beside an H, those must also match the metals that hold the electrons in our DFT code. If that leaves no O or no metal, the most changed one is added, which is that within 4 Å whose 1s level the defect moves most, up or down. In, Ga and Zn count as bonded to O within 2.65, 2.35 and 2.5 Å, and to H within 2.45, 2.2 and 2.25, and H to O within 1.3.", "film's_making": "The film is modelled by 8 cubic, periodic and stoichiometric cells of 168 atoms, with no surface and no hydrogen of their own. A learned potential cooled each from a melt, at 10 K/ps from 1,900 to 700 K, in a swollen box that it then released, which left it less dense, with wider voids. r²SCAN relaxed the cells to zero pressure, though a cube keeps a shear stress of about 1 GPa, and aged them: it put a vacancy (neutral, and +2) or a proton at each O, or a hydride beside each metal atom, relaxed, undid that and relaxed again, and kept any form that was over 0.04 eV lower with no O–O or metal–metal bond. A wider search can still find lower ones. A sputtered or ALD film isn't made so, and its structure may differ.", "known_errors": "An initial-state shift can have the wrong sign beside a defect: in our first 450 or so defects, r²SCAN's hole added 0.4 to 1.0 eV at a hydroxyl, and took 0.3 to 1.0 eV from a metal with trapped electrons, 0.2 ± 0.1 from a hydride's metal and 0.1 ± 0.2 from an O beside a vacancy. Beside a charged defect that was alone, with no free carriers, the shifts would be roughly 0.2 eV higher for each positive charge and lower for each negative one, which can be 100% of them, and that isn't added. The few drawn atoms leave the zero of the shifts with a hole unsure by about 0.04 eV, or 8% of a shift of 0.5 eV. In five defects' cells, a cutoff of 600 eV or four k-points moved r²SCAN's shifts by at most 0.01 eV, or 2% of their mean size. Between gases, such shifts were within about 5% of those of PySCF with all electrons, though each metal had only two or three gases. No larger cell was tried, and no second code has repeated a film.", "lab_check": "Against hydroxyls' measured O 1s shifts in eight crystalline hydroxides and oxyhydroxides, r²SCAN's were 14% (0.16 eV) off on average, mostly too small, which passes our bar of 25%. LAK's and HSE06's were 12% off. In amorphous InGaZnO₄, ZnGa₂O₄ and ZnAl₂O₄, seven separations of O 1s from a metal's line, less the same in that metal's own oxide, were 92% (0.23 eV) off in r²SCAN, which misses that bar, though the sources themselves scatter by 0.1 to 0.3 eV. The shifts of metal–metal bonds in GaSe and InSe had the right sign and were 33% too small, but are too few for a test. No shift at a vacancy or a hydride was checked.", "series": "XPS shifts: added H atoms in amorphous InGaZnO₄ of low density (5.24 g/cm³)", "cell": {"name": "cell 3, site 156", "atoms_with_no_defect": "In24 Ga24 Zn24 O96", "side_Å": 13.47, "film's_density_g/cm³": 5.24}, "charge": "+1", "hydrogen_is": "a hydroxyl", "atoms_within_4_Å_of_the_defect_or_described_below,_by_their_numbers_in_this_cell,_xyz_in_Å": "H 168: 0.00 0.00 0.00; O 73: -0.20 -0.91 0.24; Ga 31: 0.58 -1.37 1.89; O 90: -1.51 0.32 -1.93; In 10: -1.46 -1.63 -1.34; O 92: 2.34 -0.95 1.57; O 156: -0.35 -0.36 3.07; O 149: -1.33 2.83 -0.22; Zn 60: -2.55 1.64 -1.04; Zn 56: 2.98 -1.70 -0.13; O 122: 0.13 -2.93 -1.91; O 120: -2.50 1.52 1.97; O 154: 2.93 -1.31 -1.99; O 127: 0.16 -3.16 2.13; Ga 27: -2.12 0.20 3.18; O 167: -3.15 -2.25 -0.25; Ga 42: -1.33 1.00 -3.62", "about_this_form": ["This form is a minimum in r²SCAN, but not in HSE06. Relaxing it in HSE06 in our DFT code led to another structure, with a move of 0.6 Å. All values here, HSE06's included, are at r²SCAN's structure."], "atoms": [{"line": "O 1s of atom 73", "is": "a hydroxyl's O", "neighbours_(and_how_many_O_each_metal_has)": "Ga at 1.88 Å (4 O), In at 2.15 Å (5 O); H at 0.966 Å", "from_the_defect_Å": 0.97, "in_the_perfect_film": "Ga at 1.83 Å (4 O), In at 2.08 Å (5 O), Zn at 2.18 Å (4 O), In at 2.36 Å (6 O)", "moved_from_there_Å": 0.93, "initial-state_shift_in_r²SCAN_eV": 1.07, "of_which_the_change_from_the_perfect_film_eV": 1.29, "shift_with_the_hole_eV": {"r²SCAN": 2.02, "LAK": 2.15, "HSE06": 2.06}}, {"line": "Ga 2p of atom 31", "is": "the most changed metal within 4 Å", "neighbours": "O at 1.80, 1.84, 1.86 and 1.88 Å; nearest metal Zn at 3.15 Å", "from_the_defect_Å": 2.41, "in_the_perfect_film": "O at 1.80, 1.83, 1.87 and 1.87 Å; nearest metal Zn at 2.84 Å", "moved_from_there_Å": 0.12, "initial-state_shift_in_r²SCAN_eV": 0.25, "of_which_the_change_from_the_perfect_film_eV": 0.39, "shift_with_the_hole_eV": {"r²SCAN": 0.35, "LAK": 0.34, "HSE06": 0.36}}], "other_atoms_within_4_Å": {"columns": "the atom (and its neighbours), its distance from the defect in Å, its initial-state shift in r²SCAN, and the change in that from the perfect film, in eV", "rows": ["O 90 (InGaZn) 2.47 -0.07 0.00", "In 10 (5 O) 2.57 0.28 0.30", "O 92 (InGaZn) 2.98 0.29 0.29", "O 156 (Ga2Zn) 3.11 0.03 -0.10", "O 149 (InGaZn) 3.14 -0.20 0.00", "Zn 60 (4 O) 3.20 0.17 0.13", "Zn 56 (4 O) 3.43 -0.13 0.13", "O 122 (In4) 3.50 0.45 0.51", "O 120 (In2Ga) 3.53 -0.11 0.06", "O 154 (In2Zn2) 3.78 -0.27 -0.06", "O 127 (InGa2) 3.82 0.54 0.50", "Ga 27 (4 O) 3.82 0.17 0.04", "O 167 (In3Zn) 3.88 0.30 0.36", "Ga 42 (5 O) 3.99 0.21 -0.07"]}, "initial-state_shifts_in_r²SCAN_of_the_cell's_95_O_other_than_a_hydroxyl's": {"mean_change_from_the_perfect_film_of_the_9_within_4_Å_eV": 0.18, "greatest_eV": {"here": 1.09, "at_the_same_sites_in_the_perfect_film": 1.15}, "number_over_+0.8_eV": {"here": 5, "at_the_same_sites_in_the_perfect_film": 4}}, "rough_addition_to_the_shifts_beside_the_defect_if_it_were_alone,_with_no_background_or_free_carriers,_as_a_point_charge_in_the_film's_calculated_static_permittivity_eV": 0.25, "mean_seconds_for_one_hole_on_16_vCPUs,_with_the_last_two_starting_from_r²SCAN's_orbitals": {"the start in PBEsol": 252, "r²SCAN": 536, "LAK": 526, "HSE06": 2554}, "run_times": ["r²SCAN ground state, with core levels and field gradients, in VASP, 2 runs (168 to 169 atoms): 925 to 1,100 s each on 16 vCPUs (Intel Xeon).", "single points with a core hole in r²SCAN, then LAK, then HSE06, in VASP, 2 runs (169 atoms): 3,779 to 3,961 s each on 16 vCPUs (AMD EPYC, Intel Xeon).", "LAK ground state, with core levels and field gradients, in VASP (169 atoms): 991 s on 16 vCPUs (AMD EPYC).", "HSE06 ground state, with core levels and field gradients, in VASP (169 atoms): 4,005 s on 16 vCPUs (Intel Xeon)."]}